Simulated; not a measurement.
{"property": "core-level binding energies and their shifts (XPS)", "surface": "bare hexagonal La₂O₃(0001)", "species": "B2H6 (diborane), after a reaction on the surface. 1 of its B is bonded to 1 O of the surface; 3 of its H are each bonded to 1 La of the surface; 1 of its B is bonded to 1 La of the surface. It has rearranged. Within the adsorbate 1 B–H bond opened.", "structure_from": "r²SCAN+rVV10 in our DFT code relaxed it, after a search with a learned potential. That search was for the whole adsorbate and met this product on the way, so other products may lie lower, and the barrier to it wasn't calculated. In that functional it lies at -1.78 eV from the clean slab and the free adsorbate.", "series": ["Core levels of the products of the adsorption of B2H6 on bare oxides, changing the oxide"], "slab": "The slab was cut from the bulk crystal, with 2 layers of five planes, of which the lowest is held. Its back is bare and relaxed. Here its cell has 54 O, 36 La, 2 B and 6 H in all, on 1.20 nm², which makes 0.83 of the added species per nm².", "definition": "A binding energy is the energy that takes one electron out of that atom's core shell, with the other electrons relaxed and the nuclei held, as in the main line of an X-ray photoelectron spectrum (XPS). It counts from the clean face's vacuum level, with the substrate's own lines held where they are on the clean face, as spectra are aligned in practice. A measured spectrum counts from the sample's Fermi level, and so lies several eV lower, so it's the distances between the lines here, the substrate's included, that compare with one. A shift is this line less the other, so that a positive one is a higher binding energy. Its initial-state part is the change in the depth of the shell's Kohn–Sham level without a hole, and its final-state part is the rest, which is negative where the hole is better screened. Satellites, multiplets and vibrations are left out.", "method": "Plane-wave PAW DFT in VASP 6.6.1, in r²SCAN, HSE06 and PBEsol, all on that one structure, with a cutoff of 450 eV, real-space projectors, Gaussian smearing of 0.05 eV, the Γ point, and the Coulomb kernel cut off across the vacuum. The PAW files are O, La, B and H. Each energy is the difference of two self-consistent total energies, with and without the hole (ΔSCF). The hole is spherical and has no spin, and the rest of the core is frozen. The runs have no spin. The electron leaves the slab. Our own classical correction turns the thin slab, with a hole in every cell, into a thick solid with one hole. It treats the hole as a charge in a layered dielectric (after Komsa and Pasquarello, Phys. Rev. Lett. 110, 095505, 2013), whose permittivity is the slab's own answer to a field in r²SCAN. With a hole the bands' fillings are held, with few or no empty bands, so VASP's warnings of too few bands and of their order are expected. The energy is minimised until a step gains under 3 meV, or for at most 16 steps (twice, if those still gain over 30), in PBEsol from the ground state's orbitals, and then in each other functional from the last one's. That aims at the state which grows out of the ground state, though where the hole pulls an empty level down, electrons can drift into it. Charges are Bader's, from critic2, and count the hole's own. They're only a rough guide to a shift, since a hole makes its atom's basin swell, and the border between two atoms of one element moves easily. So a species' gain of Bader electrons overstates what the hole draws from the slab, most of all where its atom is bonded to the surface. A bond here is a distance within about 0.4 Å of the sum of two covalent radii.", "scale": "The calculation gives only differences, so each functional is made to match one measured line of each element, which no shift depends on: B 1s at 199.98 eV in BCl3 gas (as given by Beach, 1985); O 1s at 539.9 eV in H2O gas (as given by Ozaki et al., 2016).", "known_errors": "Our lab check was on OH, water and small molecules on oxides, half of them on TiO₂. r²SCAN missed 14 measured shifts between two lines of one element in one sample by 0.30 eV on average, or 11% of their mean size (HSE06 by 0.31 eV and PBEsol by 0.29 eV), and by 1.1 at most, and had the right sign in 14 of the 14 of 0.2 eV or more. It missed 4 distances between lines of unlike elements by 0.34 eV on average, or 0.16% (HSE06 by 0.26 eV and PBEsol by 0.53 eV), and by 0.5 at most. That met our own marks. It had no case like this one, with such a species on this sort of substrate, so these values' errors may be larger. On the molecules by which we chose the PAW files, r²SCAN's shifts differed on average from those of all-electron PySCF, whose whole core relaxes, by 0.10 eV for B (3%; 5 molecules; 0.12 eV in the final-state part alone) and 0.03 eV for O (2%; 8 molecules; 0.05 eV in the final-state part alone). In tests on a few insulators and semiconductors, a line moved by 0.03 eV on average and 0.16 at most with the holes twice as far apart, at the same coverage (21 holes, in PBEsol); by 0.03 eV on average and 0.10 at most with a thicker slab (9 holes, in PBEsol); by 0.01 eV on average and 0.08 at most with a finer k-mesh (15 holes, in PBEsol); by 0.03 eV on average and 0.13 at most with a cutoff of 600 eV and exact projectors (9 holes, in r²SCAN). Between our thin slabs of one compound, the distance of the substrate's own lines from each other varies by up to about 0.4 eV (0.7 in SrTiO₃). No shift of a surface species from a free molecule was checked against measurements, and such a one also has the error of the face's vacuum level. The lines are for this coverage, and include the field of the species in the other cells. In three PBEsol tests outside metals, a quarter of the coverage moved a line by 0.14 to 0.37 eV, or 14 to 27% of the species' change to the vacuum level. A line also depends on its structure: bonds 0.02 Å shorter moved one molecule's Hf 4f by 0.22 eV.", "not_calculated": "La's line, which charge transfer splits in two.", "substrate": {"about": "Its own lines are of a hole on one atom near the clean slab's middle, which is only 5 Å under its outermost atoms, moved by their initial-state shifts to the mean of that element's atoms there.", "doubt": "The energy of the hole in O was slow to settle, so such a line, and the shifts from it, are less sure.", "binding_energy_eV": {"O 1s": {"r²SCAN": 533.14, "HSE06": 533.09, "PBEsol": 533.43}}, "electronic_permittivity_in_the_slab's_middle_in_r²SCAN": 4.4, "change_of_the_vacuum_level_from_the_clean_face's_in_r²SCAN_eV": 0.76}, "lines": [{"line": "B 1s", "atom": "B1", "which_is": "B in B2H6, bonded to 3 H, and to O of the surface", "atoms_like_it_with_itself": 1, "bond_lengths_ang": {"H": [1.23, 1.24, 1.34], "surface O": [1.43]}, "height_over_the_clean_face's_outermost_heavy_atom_ang": 1.5, "doubt": "Its energy was slow to settle, as La₂O₃'s is without a hole too, and so is a little less sure.", "binding_energy_eV": {"r²SCAN": 194.51, "HSE06": 194.42, "PBEsol": 194.66}, "shifts": [{"from": "free B2H6's B bonded to 4 H and B", "eV": {"r²SCAN": -2.29, "HSE06": -2.22, "PBEsol": -2.34}, "initial-state_part_in_r²SCAN_eV": -0.41, "final-state_part_in_r²SCAN_eV": -1.88}], "in_r²SCAN": {"bader_charge_without_and_with_the_hole_e": [1.96, 0.6], "species'_gain_of_bader_electrons_with_the_hole": 0.49, "correction_for_the_hole's_images_already_included_eV": 3.07}}, {"line": "B 1s", "atom": "B2", "which_is": "B in B2H6, bonded to 4 H, and to La of the surface", "atoms_like_it_with_itself": 1, "bond_lengths_ang": {"H": [1.2, 1.21, 1.22, 1.3], "surface La": [3.1]}, "height_over_the_clean_face's_outermost_heavy_atom_ang": 2.3, "doubt": "Its energy was slow to settle, as La₂O₃'s is without a hole too, and so is a little less sure.", "binding_energy_eV": {"r²SCAN": 192.89, "HSE06": 192.78, "PBEsol": 193.09}, "shifts": [{"from": "free B2H6's B bonded to 4 H and B", "eV": {"r²SCAN": -3.91, "HSE06": -3.86, "PBEsol": -3.92}, "initial-state_part_in_r²SCAN_eV": -2.0, "final-state_part_in_r²SCAN_eV": -1.91}], "in_r²SCAN": {"bader_charge_without_and_with_the_hole_e": [1.76, -0.05], "species'_gain_of_bader_electrons_with_the_hole": 0.18, "correction_for_the_hole's_images_already_included_eV": 3.17}}, {"line": "O 1s", "atom": "O3", "which_is": "surface O bonded to 3 La, and to B of the species", "atoms_like_it_with_itself": 1, "bond_lengths_ang": {"La": [2.43, 2.47, 2.48], "species B": [1.43]}, "height_over_the_clean_face's_outermost_heavy_atom_ang": 0.1, "doubt": "Its energy was slow to settle, as La₂O₃'s is without a hole too, and so is a little less sure.", "binding_energy_eV": {"r²SCAN": 534.91, "HSE06": 534.91, "PBEsol": 535.07}, "shifts": [{"from": "the substrate's own line", "eV": {"r²SCAN": 1.78, "HSE06": 1.82, "PBEsol": 1.64}, "initial-state_part_in_r²SCAN_eV": 0.93, "final-state_part_in_r²SCAN_eV": 0.85}], "in_r²SCAN": {"bader_charge_without_and_with_the_hole_e": [-1.52, -0.91], "correction_for_the_hole's_images_already_included_eV": 2.9}}], "agreement_of_the_functionals": {"shifts_whose_sign_they_agree_on": 3, "shifts_whose_sign_they_disagree_on": 0, "their_mean_span": "0.12 eV, or 5% of the shifts' mean size"}, "clean_face's_top_atoms'_binding_energies_in_r²SCAN_eV": ["O bonded to 3 La, 0.0 Å deep: 533.11", "O bonded to 6 La, 2.1 Å deep: 532.89"], "structure": {"about": "In Å, with z along the outward normal. The atoms with lines are numbered, and the rest of the species and the slab's nearest atoms follow.", "cell_ang": [[11.786, 0.0, 0.0], [-5.893, 10.207, 0.0], [0.0, 0.0, 24.0]], "atoms": ["B1 0.00 0.00 0.00", "B2 -0.72 1.97 0.86", "O3 0.06 0.45 -1.35", "H 0.11 2.80 0.51", "H -1.63 1.82 0.08", "H -1.07 2.10 2.00", "H -0.97 -0.71 0.27", "H 0.03 0.91 0.98", "H 1.04 -0.56 0.38", "La 2.08 -0.69 -2.07", "La -0.02 2.83 -2.03", "La -2.03 -0.68 -2.05", "O -1.99 3.96 -1.66", "O 1.98 3.90 -1.52", "O -1.97 -2.94 -1.53", "O -3.95 0.48 -1.48", "O 1.94 1.58 -3.55", "O -1.89 1.55 -3.53", "O 0.01 -1.75 -3.57", "O 1.99 -2.93 -1.50", "La -3.94 2.75 -2.04"]}, "run_times": ["the ground state of a slab in VASP, in PBEsol and then r²SCAN and then HSE06, with its answer to a field (98 atoms): 3,031 s on 16 vCPUs (Intel Xeon).", "a core hole of a slab in VASP, in PBEsol and then r²SCAN and then HSE06, 3 runs (98 atoms): 1,699 to 2,561 s each on 16 vCPUs (AMD EPYC, Intel Xeon)."]}